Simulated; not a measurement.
{"formula": "Cs3Y2ZrTe6", "space_group": "C2/m", "property": "relaxed structure and formation energy", "method": {"name": "r²SCAN+rVV10", "program": "dft"}, "notes": ["A learned potential took the relaxation's first steps, and DFT finished it. No distortion of lower symmetry was looked for, except any that an order of spins or orbitals brings, so the crystal may be unstable against one.", "The values with spin–orbit coupling rest on a further run, with no atom moved and the spins started along c. All the others leave it out.", "The hull is built from a list of measured and predicted phases of these elements, in the same method. Most of those were relaxed by a learned potential and then loosely by DFT, which in a few left the potential's cell as it was.", "In our tests the cohesive energies of 22 transition metals missed by 0.4 eV per atom on average, and a compound carries its elements' errors in proportion.", "The states at the Fermi level are averaged over about 0.1 eV.", "A label such as Cs1 counts that element's sites, in the structure's order.", "The formation energy is relative to bcc Cs, hcp Y (ferromagnetic in r²SCAN+rVV10, unlike the real metal; the moments lower that metal by about 40 meV per Y atom), ω-Zr (lower in r²SCAN+rVV10 than its usual form) and trigonal Te.", "Our list of phases has no other structure of this formula, so none was compared.", "r²SCAN+rVV10 can give a metal moments that are too large, or that the real one lacks, and can choose the wrong order."], "caution": "Some of these results are doubtful; see the notes after them.", "structure": {"cell": {"a": 7.686, "b": 13.28, "c": 9.217, "beta": 106.15}, "sites": [["Cs", "2a", 0, 0, 0], ["Cs", "4g", 0, 0.3297, 0], ["Y", "4h", 0, 0.1644, 0.5], ["Zr", "2d", 0, 0.5, 0.5], ["Te", "4i", 0.2402, 0, 0.6926], ["Te", "8j", 0.2236, 0.3379, 0.6882]], "relaxed_in": "r²SCAN+rVV10", "before_relaxation": {"source": "a calculated one from the Alexandria database", "space_group": "C2/m", "cell": {"a": 7.722, "b": 13.376, "c": 9.302, "beta": 106.08}, "sites": [["Cs", "2a", 0, 0, 0], ["Cs", "4g", 0, 0.3297, 0], ["Y", "4h", 0, 0.1662, 0.5], ["Zr", "2d", 0, 0.5, 0.5], ["Te", "4i", 0.2419, 0, 0.69], ["Te", "8j", 0.2236, 0.3391, 0.6884]]}}, "values": {"formation_energy_eV_per_atom": -1.483, "energy_above_hull_meV_per_atom": 40, "cohesive_energy_eV_per_atom": 4.15, "band_gap_eV": 0.0, "states_at_fermi_level_per_eV_per_atom": 0.12, "unenhanced_sommerfeld_coefficient_mJ_per_K2_per_mol_of_atoms": 0.28, "density_g_per_cm3": 5.27, "volume_Å3_per_atom": 37.66, "magnetic_order": "antiferromagnetic", "kind_of_order_is_decided_in_this_method": false, "net_moment_μB_per_formula_unit": 0.0, "formation_energy_with_spin_orbit_eV_per_atom": -1.475, "band_gap_with_spin_orbit_eV": 0.0, "states_at_fermi_level_with_spin_orbit_per_eV_per_atom": 0.12, "dimensions_of_bonding": 3, "is_polar": false, "nearest_neighbours_Å": {"Zr–Te": 2.99, "Y–Te": 3.08, "Cs–Te": 3.74}, "neighbours": {"Cs1": "6 Te (4 at 3.74 and 2 at 3.79 Å)", "Cs2": "6 Te (4 at 3.74 and 2 at 3.79 Å)", "Y": "6 Te (2 at 3.08, 2 at 3.09 and 2 at 3.10 Å) [YTe₆ octahedron, angles 84 to 94°]", "Zr": "6 Te (4 at 2.99 and 2 at 3.02 Å) [ZrTe₆ octahedron]", "Te1": "1 Zr at 3.02 Å, 2 Y at 3.08 Å and 3 Cs (2 at 3.74 and 1 at 3.79 Å)", "Te2": "1 Zr at 2.99 Å, 2 Y at 3.09 and 3.10 Å and 3 Cs (2 at 3.74 and 1 at 3.79 Å)"}, "lowest_mixture_of_other_formulas": [{"formula": "CsYTe2", "space_group": "P6_3/mmc", "share_of_atoms": 0.667, "formation_energy_eV_per_atom": -1.673, "structure_is_by_analogy": true}, {"formula": "Cs2ZrTe3", "space_group": "P2_1/c", "share_of_atoms": 0.25, "formation_energy_eV_per_atom": -1.27, "structure_is_by_analogy": true}, {"formula": "ZrTe", "space_group": "P-6m2", "share_of_atoms": 0.083, "formation_energy_eV_per_atom": -1.074, "structure_is_from": "the Materials Project"}], "energy_above_that_mixture_meV_per_atom": 40}, "notes_on_the_results": {"notes": ["Through its 6 Te, Y shares edges with 3 Y and 3 Zr. Through its 6 Te, Zr shares edges with 6 Y. That count leaves out Cs.", "The magnetic order is undecided, since the lowest states are too close to rank with confidence.", "Any gap is under 0.05 eV. Its Fermi level lies about 0.3 eV above a gap of about 1.1 eV, with 2 electrons between them for every 24 atoms."], "on_the_method": {"known_error": "On compounds with a large volume per atom in our tests, it missed measured formation enthalpies by 0.06 eV per atom and volumes by 1.7% on average. Its competing phases and elements may have used any of our builds. Put on one zero, their energies agreed within 0.13 meV per atom in nine of ten, but about one magnetic run in fifty ended in another state."}}, "run_times": {"relaxation_and_ground_state": ["The learned potential PET-MAD, first guess at the structure, which DFT may not use (12 atoms): 14 s on 4 vCPUs (Intel Xeon).", "r²SCAN+rVV10 single point (12 atoms, 3×3×3 k-mesh, spin-polarised): 56 s on 4 vCPUs (Intel Xeon).", "r²SCAN+rVV10 single point, 12 runs (light settings): from 12 s (12 atoms, 100 k-points) to 9.8 min (48 atoms, 48 k-points, spin-polarised) on 16 vCPUs (Intel Xeon), summing to 21 min.", "r²SCAN+rVV10 relaxation, 4 runs (spin-polarised): from 51 s (12 atoms, 192 k-points, 2 steps) to 5.7 min (24 atoms, 120 k-points, 2 steps) on 16 vCPUs (Intel Xeon), summing to 9.2 min.", "r²SCAN+rVV10 single point with band energies (24 atoms, 120 k-points, bands at 152 k-points, spin-polarised): 16 min on 16 vCPUs (Intel Xeon).", "r²SCAN+rVV10 single point with density of states (24 atoms, 24 k-points, 192-point k-mesh for the density of states, spin-polarised): 3.3 min on 16 vCPUs (Intel Xeon).", "r²SCAN+rVV10+SOC single point with density of states (24 atoms, 24 k-points, 192-point k-mesh for the density of states): 12 min on 16 vCPUs (Intel Xeon).", "Together these used 17 vCPU-hours."]}}